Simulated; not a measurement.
{"formula": "C13H11N3O", "space_group": "P-1", "property": "electric field gradients and quadrupole couplings", "method": {"name": "r²SCAN+rVV10", "program": "dft", "known_error": "In our tests on 74 crystals, 83 quadrupole couplings of various elements lay typically 10% from the measured ones, and within 25% four times in five, though small ones can be far off."}, "notes": ["The gradients are for atoms at rest. Vzz is the tensor's principal value of largest size. A coupling is the size of eQVzz/h, for the isotope's tabulated quadrupole moment Q (Stone, IAEA, INDC(NDS)-0833, 2021). A site's number counts its element's sites in the structure's order.", "Our tests had no ²H, and no ¹⁴N in a molecule. Where water or a CH₃, NH₃ or NH₄ group turns, a measured coupling is an average, and can be far smaller.", "The remaining notes are on the crystal's structure and ground state.", "In a crystal of molecules, the gap in r²SCAN+rVV10 was typically 35 to 45% narrower than by G₀W₀ in our tests."], "caution": "Some of these results are doubtful; see the notes after them.", "structure": {"cell": {"a": 6.581, "b": 6.687, "c": 13.063, "alpha": 81.61, "beta": 84.72, "gamma": 66.98}, "sites": [["C", "2i", -0.0029, 0.3927, 0.3571], ["C", "2i", 0.0115, 0.1206, 0.1928], ["C", "2i", 0.0617, 0.2242, 0.009], ["C", "2i", 0.1145, 0.0203, 0.2937], ["C", "2i", 0.1124, 0.1489, 0.3699], ["C", "2i", 0.1479, 0.1251, 0.1049], ["C", "2i", 0.1725, 0.671, 1.0019], ["C", "2i", 0.2009, 0.2342, 0.9212], ["C", "2i", 0.2156, 0.7885, 0.8186], ["C", "2i", 0.2297, 0.7949, 0.311], ["C", "2i", 0.2287, 0.0393, 0.4588], ["C", "2i", 0.3354, 0.7034, 0.4035], ["C", "2i", 0.3807, 0.8005, 0.735], ["H", "2i", 0.0238, 0.4645, 0.279], ["H", "2i", 0.0554, 0.4638, 0.4124], ["H", "2i", 0.1817, 0.5569, 0.6298], ["H", "2i", 0.2371, 0.6942, 0.2517], ["H", "2i", 0.2354, 0.1337, 0.5187], ["H", "2i", 0.3257, 0.0494, 0.1123], ["H", "2i", 0.3319, 0.7909, 0.659], ["H", "2i", 0.3959, 0.959, 0.7318], ["H", "2i", 0.4231, 0.5273, 0.4198], ["H", "2i", 0.4656, 0.6049, 0.9175], ["H", "2i", 0.4573, 0.3272, 0.2486], ["O", "2i", 0.2651, 0.5658, 0.0829], ["N", "2i", 0.2956, 0.6927, 0.9128], ["N", "2i", 0.3173, 0.2435, 0.85], ["N", "2i", 0.3367, 0.8232, 0.4766]], "relaxed_in": "r²SCAN+rVV10", "starting_structure": "a measured one from the Crystallography Open Database"}, "values": {"sites": {"C1": {"Vzz_1e21_V_per_m2": 0.84, "asymmetry": 0.24}, "C2": {"Vzz_1e21_V_per_m2": 1.18, "asymmetry": 0.3}, "C3": {"Vzz_1e21_V_per_m2": 1.3, "asymmetry": 0.79}, "C4": {"Vzz_1e21_V_per_m2": 2.66, "asymmetry": 0.6}, "C5": {"Vzz_1e21_V_per_m2": 2.87, "asymmetry": 0.25}, "C6": {"Vzz_1e21_V_per_m2": 4.05, "asymmetry": 0.14}, "C7": {"Vzz_1e21_V_per_m2": 2.57, "asymmetry": 0.89}, "C8": {"Vzz_1e21_V_per_m2": -3.6, "asymmetry": 0.06}, "C9": {"Vzz_1e21_V_per_m2": -3.39, "asymmetry": 0.98}, "C10": {"Vzz_1e21_V_per_m2": 3.02, "asymmetry": 0.13}, "C11": {"Vzz_1e21_V_per_m2": 2.67, "asymmetry": 0.49}, "C12": {"Vzz_1e21_V_per_m2": 2.86, "asymmetry": 0.62}, "C13": {"Vzz_1e21_V_per_m2": 1.34, "asymmetry": 0.48}, "H1": {"Vzz_1e21_V_per_m2": 2.76, "asymmetry": 0.03, "isotope": "2H", "quadrupole_coupling_size_MHz": 0.19, "highest_NQR_line_MHz": 0.144}, "H2": {"Vzz_1e21_V_per_m2": 2.82, "asymmetry": 0.04, "isotope": "2H", "quadrupole_coupling_size_MHz": 0.195, "highest_NQR_line_MHz": 0.148}, "H3": {"Vzz_1e21_V_per_m2": 2.77, "asymmetry": 0.03, "isotope": "2H", "quadrupole_coupling_size_MHz": 0.191, "highest_NQR_line_MHz": 0.145}, "H4": {"Vzz_1e21_V_per_m2": 2.8, "asymmetry": 0.07, "isotope": "2H", "quadrupole_coupling_size_MHz": 0.193, "highest_NQR_line_MHz": 0.148}, "H5": {"Vzz_1e21_V_per_m2": 2.78, "asymmetry": 0.09, "isotope": "2H", "quadrupole_coupling_size_MHz": 0.192, "highest_NQR_line_MHz": 0.148}, "H6": {"Vzz_1e21_V_per_m2": 2.74, "asymmetry": 0.06, "isotope": "2H", "quadrupole_coupling_size_MHz": 0.189, "highest_NQR_line_MHz": 0.144}, "H7": {"Vzz_1e21_V_per_m2": 2.66, "asymmetry": 0.03, "isotope": "2H", "quadrupole_coupling_size_MHz": 0.184, "highest_NQR_line_MHz": 0.139}, "H8": {"Vzz_1e21_V_per_m2": 2.66, "asymmetry": 0.03, "isotope": "2H", "quadrupole_coupling_size_MHz": 0.184, "highest_NQR_line_MHz": 0.139}, "H9": {"Vzz_1e21_V_per_m2": 2.69, "asymmetry": 0.08, "isotope": "2H", "quadrupole_coupling_size_MHz": 0.186, "highest_NQR_line_MHz": 0.143}, "H10": {"Vzz_1e21_V_per_m2": 2.28, "asymmetry": 0.24, "isotope": "2H", "quadrupole_coupling_size_MHz": 0.158, "highest_NQR_line_MHz": 0.128}, "H11": {"Vzz_1e21_V_per_m2": 2.79, "asymmetry": 0.05, "isotope": "2H", "quadrupole_coupling_size_MHz": 0.192, "highest_NQR_line_MHz": 0.147}, "O": {"Vzz_1e21_V_per_m2": -12.7, "asymmetry": 0.75, "isotope": "17O", "quadrupole_coupling_size_MHz": 7.83, "highest_NQR_line_MHz": 2.16}, "N1": {"Vzz_1e21_V_per_m2": -3.56, "asymmetry": 0.94, "Vzz_axis": "at 89° to the line to its nearest atom, an H", "isotope": "14N", "quadrupole_coupling_size_MHz": 1.76, "highest_NQR_line_MHz": 1.74}, "N2": {"Vzz_1e21_V_per_m2": -7.97, "asymmetry": 0.25, "Vzz_axis": "towards a neighbouring C", "isotope": "14N", "quadrupole_coupling_size_MHz": 3.94, "highest_NQR_line_MHz": 3.21}, "N3": {"Vzz_1e21_V_per_m2": -9.73, "asymmetry": 0.35, "Vzz_axis": "at 59° to its shortest bond (to C)", "isotope": "14N", "quadrupole_coupling_size_MHz": 4.81, "highest_NQR_line_MHz": 4.03}}}, "ground_state": {"method": "r²SCAN+rVV10", "program": "dft", "energy_above_hull_meV_per_atom": 202, "magnetic_order": "none"}, "notes_on_the_results": {"notes": ["By Löwdin's projections, N1's p orbital along the axis of Vzz holds 1.47 electrons, and the two across it 1.26 each on average; N2's p orbital along the axis of Vzz holds 1.49 electrons, and the two across it 1.12 each on average; N3's p orbital along the axis of Vzz holds 1.62 electrons, and the two across it 1.14 each on average. These counts move charge from anions to cations, so they compare only between sites with like neighbours, and to about 0.03 electron. In our tests such counts followed large changes of a gradient, but not always those of about 10%.", "Where the asymmetry is near 1, Vzz's sign and axis say little."]}, "run_times": {"this_property": ["r²SCAN+rVV10 single point with electric field gradients (56 atoms, 90 k-points): 26 s on 16 vCPUs (AMD EPYC).", "r²SCAN+rVV10 single point (56 atoms, 90 k-points): 40 s on 16 vCPUs (AMD EPYC).", "Together these used 18 vCPU-minutes."]}}